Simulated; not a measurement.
{"material": "amorphous SiO₂/largely crystalline HfO₂ with an oxide layer of 50% Al and 50% Be, at 3.6×10¹⁴ cations/cm²", "family": "thinner and thicker dipole layers between amorphous silica and largely crystalline hafnia", "design": {"dopant": "Be", "codopant": "Al", "share": 50, "cations": 4}, "added_cations_1e14_per_cm2": {"Al": 1.81, "Be": 1.81}, "method": "Learned potentials made this structure. NEP89 quenched the two films, and PET-MAD relaxed them, and then, with every mass set to 25 u, melted the middle of the stack at 5000 K, held it at 3200 K for 4.5 ps, cooled it to 1400 K in 9 ps and then to 100 K, and relaxed it. r²SCAN at 500 eV (PAW, Γ point, dipole correction) then relaxed it for up to 12 steps, towards 0.12 eV/Å. Atoms tagged 0 stayed where the potentials put them, and those tagged 2 moved as one body. The undoped stacks' and crystalline oxides' values were calculated beforehand in the DFT code, with the same PAW files. A threshold shift is the vacuum step of a blank, which is the same stack with a layer of HfO₂, less this stack's. The blank's layer has as many cations as this one. What HSE06 adds to the blank is taken from a blank with eight. No cell was tested for whether bonds still join the silica to the hafnia.", "check_against_measurements": "At this dose the method failed its check. With La, Al and Y, mean shifts from the blank were 0.165 V off, where predicting no shift gives 0.166, though the three came out in the measured order. From the stack with no layer, which wasn't the check's zero, they were 0.05 V off. The measured values were interpolated or scaled from other doses, and the other elements and quantities are unchecked at this one. Measured with Al alone, in other stacks: +40 mV for each 10¹⁴/cm² (Suarez-Segovia et al., IEEE Electron Device Letters), and +0.12 V for 0.56 nm of its oxide (Zheng et al., IEEE Transactions on Electron Devices, 2022). No measured shift was compared for Be.", "limits": "There is no silicon channel, gate metal or fixed charge, and the layer was put at the interface by hand. The potentials have no explicit long-range electrostatics. PET-MAD's energies favour large dipoles more than r²SCAN's do, so it probably exaggerates differences between layers. The slab's free faces can set its gap. The melt's height is fixed by an assumed volume for each oxide, which the added thickness mostly repeats.", "note": "This is one small glass. Its step scatters from glass to glass by 0.6 to 1.2 V, depending on the layer, so only the mean of many is a prediction. A state's shares are as the DFT code divides it among the atoms, and another division would give other shares.", "zero_of_the_shifts": "The blank only adds HfO₂ to HfO₂, which should shift nothing, yet its vacuum step lies 0.21 ± 0.05 V from that of the stack with no layer, for an unknown cause. So the zero of these shifts is unsure by about that much, and those from the blank were mostly more negative than the measured ones.", "threshold_shift_of_all_cells_V": {"mean": 0.135, "standard_error": 0.071, "cells": 126, "mean_from_the_stack_with_no_layer": 0.341}, "r2SCAN": {"vacuum_step_hafnia_less_silica_eV": -0.372, "slab_gap_eV": 4.321, "highest_filled_state_shares": {"O": 0.96, "Si": 0.0, "Hf": 0.04, "Be": 0.0, "Al": 0.0}, "lowest_empty_state_shares": {"O": 0.38, "Si": 0.01, "Hf": 0.59, "Be": 0.0, "Al": 0.01}, "threshold_shift_V": -1.36, "largest_force_left_eV_per_angstrom": 0.103, "dopants": {"Al": {"effective_coordination_number": 3.89, "oxygen_bond_angstrom": 1.759, "share_of_its_oxygens_on_Si": 0.43, "share_of_its_oxygens_on_Hf": 0.57}, "Be": {"effective_coordination_number": 3.36, "oxygen_bond_angstrom": 1.583, "share_of_its_oxygens_on_Si": 0.57, "share_of_its_oxygens_on_Hf": 0.57}}, "Si_O_Si_bridges": 41, "oxygens_on_one_Si": 14, "O_O_bonds": 0}, "structure_from_the_learned_potentials": {"cell_angstrom": [10.5, 10.5, 27.0], "elements": "O O O O Si O O Si Si Si O O Si O O O O Si Si O O O O O Si Si O Si O O O O O Si Si Si O Si Si Si Si O O O O O O Si O O O O O O O O O O Si Si Si O O Si O O Si O O O Si O O O O O Hf O O Hf O O O O Hf O O O O O O O Hf O Hf O Hf O O Hf O O Hf Hf Hf Hf O Hf Hf O O Hf O O Hf O O O O O O Hf Hf O Hf O O O O O Hf Hf Hf O O Hf O Hf O O Hf O O O O O Be O O O Al Al Be", "tags": "101101000001100010010001011001010111111110001101100101011110111010010001211112222122122111112211122211121112211212122121211121121212222212211222111111111", "positions_angstrom": [[2.282, 6.775, 10.537], [8.428, 9.501, 7.298], [2.119, 1.815, 11.878], [3.962, 5.94, 12.4], [6.46, 1.243, 5.821], [8.161, 6.434, 11.006], [7.334, 5.438, 5.538], [0.918, 10.482, 6.336], [5.293, 10.36, 8.066], [8.407, 6.592, 5.997], [3.147, 2.494, 5.904], [9.756, 2.282, 15.895], [7.364, 7.832, 10.99], [2.041, 4.934, 5.875], [6.105, 4.55, 7.788], [6.341, 0.931, 7.414], [7.498, 1.317, 10.335], [0.314, 2.493, 8.148], [7.405, 8.448, 7.993], [1.485, 10.408, 10.036], [0.814, 1.424, 7.058], [8.409, 8.034, 5.166], [5.873, 8.886, 7.605], [4.785, 5.298, 9.927], [0.693, 5.272, 6.742], [5.87, 1.47, 10.358], [5.415, 1.56, 11.874], [3.574, 0.929, 5.95], [9.287, 2.164, 8.541], [5.282, 2.738, 9.549], [3.861, 0.274, 7.425], [5.284, 0.115, 9.658], [2.281, 0.068, 5.437], [0.456, 9.504, 9.104], [1.224, 1.401, 10.619], [2.604, 6.884, 12.168], [6.132, 4.864, 12.229], [0.941, 6.55, 9.606], [8.986, 1.198, 9.803], [9.182, 5.285, 11.468], [10.045, 1.191, 14.778], [7.872, 6.982, 7.489], [10.147, 10.115, 5.387], [5.003, 0.852, 5.151], [7.914, 8.943, 12.013], [0.231, 8.012, 9.623], [0.218, 3.897, 7.407], [5.289, 1.362, 13.48], [9.382, 5.674, 13.159], [9.927, 5.966, 5.971], [1.153, 6.205, 7.97], [5.821, 7.379, 11.24], [7.592, 0.254, 5.161], [1.101, 1.23, 14.273], [3.555, 4.084, 7.915], [10.09, 1.553, 11.045], [1.457, 6.183, 12.987], [8.784, 3.752, 11.523], [1.714, 2.424, 13.349], [6.264, 4.364, 6.156], [5.245, 5.86, 11.36], [9.545, 10.251, 9.393], [10.482, 5.523, 10.464], [4.898, 4.13, 8.829], [1.338, 2.472, 9.408], [6.743, 2.852, 5.707], [3.355, 4.049, 6.289], [2.976, 8.326, 12.795], [0.94, 9.397, 7.539], [4.732, 4.597, 5.601], [8.635, 9.6, 5.688], [7.497, 8.53, 9.567], [4.536, 9.46, 20.033], [9.0, 6.34, 16.156], [0.396, 8.007, 17.331], [3.61, 4.226, 18.237], [5.314, 4.653, 14.066], [7.305, 0.714, 21.793], [2.007, 9.459, 19.827], [0.765, 2.461, 21.415], [7.305, 7.717, 21.805], [3.808, 0.815, 13.803], [7.305, 4.21, 21.799], [4.862, 4.215, 21.842], [8.064, 9.922, 13.688], [4.862, 7.709, 21.844], [4.541, 2.463, 20.028], [4.744, 9.082, 15.761], [3.608, 0.182, 18.103], [8.987, 4.448, 18.138], [7.372, 9.536, 16.915], [1.996, 9.449, 15.662], [6.01, 2.461, 21.422], [9.784, 9.46, 20.036], [2.505, 4.045, 16.169], [2.233, 6.014, 17.008], [5.019, 2.637, 17.812], [4.863, 0.713, 21.844], [7.256, 5.97, 19.844], [6.009, 9.46, 21.425], [3.761, 2.505, 16.385], [3.565, 7.978, 18.164], [3.397, 9.475, 14.401], [0.76, 5.961, 21.418], [10.259, 2.251, 17.832], [1.918, 9.536, 17.642], [9.559, 10.184, 15.214], [3.422, 7.711, 20.313], [6.005, 5.962, 21.425], [6.866, 5.505, 14.859], [6.025, 0.892, 17.697], [8.669, 7.713, 20.326], [0.348, 3.342, 13.008], [7.255, 9.462, 19.84], [7.459, 5.793, 17.671], [4.539, 5.963, 20.025], [10.117, 4.215, 21.846], [6.044, 4.361, 17.553], [2.058, 7.714, 21.791], [8.708, 0.968, 18.226], [9.785, 5.965, 20.032], [0.273, 5.77, 17.313], [5.283, 9.352, 17.603], [1.013, 3.83, 17.604], [3.425, 4.212, 20.31], [0.854, 0.672, 17.725], [4.147, 5.292, 15.628], [2.012, 2.464, 19.827], [5.928, 7.185, 17.509], [2.058, 4.208, 21.784], [4.207, 6.082, 17.547], [3.427, 0.711, 20.31], [8.673, 4.213, 20.325], [10.118, 0.713, 21.844], [9.788, 2.465, 20.032], [0.764, 9.459, 21.417], [8.522, 7.494, 18.255], [8.675, 0.712, 20.322], [2.058, 0.709, 21.781], [2.626, 3.519, 14.086], [9.051, 8.484, 16.568], [2.009, 5.968, 19.831], [10.116, 7.709, 21.849], [7.26, 2.467, 19.838], [5.642, 2.751, 14.208], [0.602, 4.965, 15.43], [7.475, 0.419, 17.582], [8.264, 8.098, 14.584], [9.076, 1.339, 13.422], [6.328, 0.191, 13.931], [8.328, 6.333, 14.479], [0.498, 4.999, 13.721], [9.532, 2.622, 12.293]]}, "structure_after_r2SCAN": {"cell_angstrom": [10.5, 10.5, 27.0], "elements": "O O O O Si O O Si Si Si O O Si O O O O Si Si O O O O O Si Si O Si O O O O O Si Si Si O Si Si Si Si O O O O O O Si O O O O O O O O O O Si Si Si O O Si O O Si O O O Si O O O O O Hf O O Hf O O O O Hf O O O O O O O Hf O Hf O Hf O O Hf O O Hf Hf Hf Hf O Hf Hf O O Hf O O Hf O O O O O O Hf Hf O Hf O O O O O Hf Hf Hf O O Hf O Hf O O Hf O O O O O Be O O O Al Al Be", "tags": "101101000001100010010001011001010111111110001101100101011110111010010001211112222122122111112211122211121112211212122121211121121212222212211222111111111", "positions_angstrom": [[2.267, 6.678, 10.486], [8.428, 9.501, 7.298], [2.144, 1.717, 11.811], [3.926, 5.853, 12.372], [6.46, 1.243, 5.821], [8.106, 6.259, 10.845], [7.334, 5.438, 5.538], [0.918, 10.482, 6.336], [5.293, 10.36, 8.066], [8.407, 6.592, 5.997], [3.147, 2.494, 5.904], [9.655, 2.114, 15.754], [7.404, 7.708, 10.952], [2.041, 4.934, 5.875], [6.105, 4.55, 7.788], [6.341, 0.931, 7.414], [7.485, 1.261, 10.288], [0.314, 2.493, 8.148], [7.405, 8.448, 7.993], [1.487, 10.344, 9.998], [0.814, 1.424, 7.058], [8.409, 8.034, 5.166], [5.873, 8.886, 7.605], [4.865, 5.248, 9.98], [0.693, 5.272, 6.742], [5.862, 1.462, 10.333], [5.405, 1.613, 11.844], [3.574, 0.929, 5.95], [9.287, 2.164, 8.541], [5.273, 2.71, 9.496], [3.861, 0.274, 7.425], [5.263, 0.102, 9.656], [2.281, 0.068, 5.437], [0.438, 9.454, 9.094], [1.23, 1.335, 10.568], [2.571, 6.767, 12.114], [6.162, 4.858, 12.368], [0.914, 6.499, 9.593], [8.98, 1.158, 9.773], [9.146, 5.152, 11.372], [10.001, 1.022, 14.658], [7.872, 6.982, 7.489], [10.147, 10.115, 5.387], [5.003, 0.852, 5.151], [8.109, 8.744, 11.951], [0.208, 7.964, 9.623], [0.218, 3.897, 7.407], [5.283, 1.216, 13.417], [9.334, 5.534, 13.053], [9.927, 5.966, 5.971], [1.153, 6.205, 7.97], [5.868, 7.322, 11.334], [7.592, 0.254, 5.161], [1.066, 1.107, 14.173], [3.555, 4.084, 7.915], [10.102, 1.476, 10.995], [1.403, 6.075, 12.913], [8.753, 3.618, 11.428], [1.701, 2.305, 13.268], [6.264, 4.364, 6.156], [5.263, 5.809, 11.44], [9.53, 10.211, 9.354], [10.459, 5.431, 10.397], [4.898, 4.13, 8.829], [1.348, 2.443, 9.391], [6.743, 2.852, 5.707], [3.355, 4.049, 6.289], [2.922, 8.23, 12.682], [0.94, 9.397, 7.539], [4.732, 4.597, 5.601], [8.635, 9.6, 5.688], [7.461, 8.484, 9.565], [4.347, 9.215, 19.845], [9.08, 6.176, 16.003], [0.33, 7.825, 17.274], [3.472, 3.982, 18.06], [5.371, 4.424, 14.166], [7.116, 0.469, 21.604], [1.818, 9.213, 19.638], [0.576, 2.215, 21.227], [7.115, 7.471, 21.616], [3.79, 0.695, 13.703], [7.115, 3.964, 21.61], [4.672, 3.969, 21.653], [8.05, 9.727, 13.614], [4.672, 7.463, 21.656], [4.351, 2.217, 19.84], [4.655, 8.893, 15.635], [3.492, 0.001, 17.961], [8.824, 4.196, 17.958], [7.288, 9.304, 16.741], [1.888, 9.275, 15.482], [5.82, 2.216, 21.233], [9.594, 9.215, 19.847], [2.407, 3.854, 16.07], [2.15, 5.818, 16.877], [4.878, 2.367, 17.663], [4.674, 0.468, 21.656], [7.067, 5.724, 19.655], [5.819, 9.215, 21.236], [3.63, 2.269, 16.227], [3.448, 7.768, 17.997], [3.336, 9.354, 14.288], [0.57, 5.716, 21.229], [10.131, 2.05, 17.694], [1.819, 9.35, 17.464], [9.54, 10.0, 15.089], [3.232, 7.466, 20.124], [5.815, 5.716, 21.236], [6.937, 5.263, 15.046], [5.91, 0.65, 17.483], [8.48, 7.467, 20.138], [0.328, 3.213, 12.911], [7.065, 9.217, 19.651], [7.353, 5.516, 17.36], [4.349, 5.718, 19.836], [9.928, 3.969, 21.658], [5.906, 4.105, 17.418], [1.869, 7.469, 21.602], [8.578, 0.738, 18.037], [9.596, 5.719, 19.843], [0.217, 5.582, 17.252], [5.213, 9.108, 17.482], [0.895, 3.63, 17.502], [3.235, 3.967, 20.121], [0.723, 0.465, 17.532], [4.092, 5.104, 15.535], [1.822, 2.218, 19.638], [5.819, 6.958, 17.353], [1.869, 3.963, 21.596], [4.114, 5.866, 17.463], [3.237, 0.466, 20.122], [8.483, 3.968, 20.136], [9.929, 0.467, 21.656], [9.598, 2.219, 19.844], [0.574, 9.213, 21.228], [8.39, 7.219, 18.062], [8.486, 0.467, 20.133], [1.869, 0.464, 21.592], [2.628, 3.395, 13.97], [8.999, 8.277, 16.471], [1.819, 5.722, 19.643], [9.926, 7.464, 21.66], [7.071, 2.222, 19.649], [5.711, 2.526, 14.263], [0.562, 4.729, 15.321], [7.361, 0.198, 17.368], [8.15, 7.895, 14.498], [9.038, 1.175, 13.304], [6.286, -0.027, 13.718], [8.31, 6.147, 14.4], [0.47, 4.861, 13.627], [9.513, 2.497, 12.224]]}, "run_times": ["melt and quench of 2 cells with the learned potential PET-MAD, 64 runs (153 atoms): 2,022 to 5,559 s each on 4 vCPUs (AMD EPYC, Intel Xeon).", "r²SCAN relaxation, 128 runs (153 atoms): 87 to 717 s each on 16 vCPUs (AMD EPYC, Intel Xeon).", "HSE06 single point, 4 runs (153 atoms): 352 to 826 s each on 16 vCPUs (AMD EPYC, Intel Xeon)."]}